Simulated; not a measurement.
{"formula": "Ca2Pd4Sn3Ge", "space_group": "P-4m2", "property": "Mössbauer parameters", "of": {"nucleus": "119Sn"}, "method": {"name": "r²SCAN", "program": "dft", "known_error": "In our tests its isomer shifts missed 27 measured ones by 0.12 mm/s on average, and its splittings were typically a quarter off, and too large for tin(II)."}, "notes": ["The parameters are for atoms at rest. Velocities are for the γ ray of 23.87 keV. The splitting has the sign of eQVzz, for the excited level's tabulated quadrupole moment Q of −132 mb (Stone, IAEA, INDC(NDS)-0833, 2021). A site's number counts its element's sites in the structure's order.", "The isomer shift is against CaSnO₃ or SnO₂, from the density at the nucleus by a straight line that is fitted to the measured shifts of 27 sites. How well it ranks similar crystals hasn't been tested.", "Spin–orbit coupling is left out, which can move the gradients at and beside Sn. In our tests it moved some heavy elements' by next to nothing, and Bi's in Bi₂Se₃ by over half."], "structure": {"cell": {"a": 4.456, "c": 10.836}, "sites": [["Ca", "2g", 0, 0.5, 0.2548], ["Pd", "1a", 0, 0, 0], ["Pd", "1b", 0.5, 0.5, 0], ["Pd", "2g", 0, 0.5, 0.6276], ["Sn", "1c", 0.5, 0.5, 0.5], ["Sn", "2g", 0, 0.5, 0.8689], ["Ge", "1d", 0, 0, 0.5]], "relaxed_in": "r²SCAN", "starting_structure": "a calculated one from the Alexandria database"}, "values": {"sites": {"Sn1": {"isomer_shift_mm_per_s": 1.83, "quadrupole_splitting_mm_per_s": 1.18, "Vzz_1e21_V_per_m2": -14.2, "asymmetry": 0, "Vzz_axis": "along c"}, "Sn2": {"isomer_shift_mm_per_s": 1.8, "quadrupole_splitting_mm_per_s": 0.15, "Vzz_1e21_V_per_m2": -1.76, "asymmetry": 0.25, "Vzz_axis": "along c (towards a neighbouring Pd)"}}, "mean_isomer_shift_mm_per_s": 1.81}, "ground_state": {"method": "r²SCAN", "program": "dft", "energy_above_hull_meV_per_atom": 45, "magnetic_order": "none"}, "notes_on_the_results": {"notes": ["At Sn2, a coarser mesh of k-points changes the quadrupole splitting by 0.02 mm/s.", "By Löwdin's projections, Sn1's valence shell holds 1.40 s and 2.77 p electrons, of which the p orbital along the axis of Vzz holds 1.10 electrons, and the two across it 0.83 each on average; Sn2's valence shell holds 1.43 s and 2.92 p electrons, of which the p orbital along the axis of Vzz holds 0.95 electrons, and the two across it 0.99 each on average. These counts move charge from anions to cations, so they compare only between sites with like neighbours, and to about 0.03 electron. In our tests such counts followed large changes of a gradient, but not always those of about 10%. In a few test crystals an s electron was worth about +3.6 mm/s of shift, and a p electron −0.4."]}, "run_times": {"this_property": ["r²SCAN single point with electric field gradients (10 atoms, 1,960 k-points): 35 s on 16 vCPUs (AMD EPYC).", "r²SCAN single point with electric field gradients (10 atoms, 800 k-points): 59 s on 4 vCPUs (AMD EPYC).", "r²SCAN single point (10 atoms, 384 k-points): 40 s on 4 vCPUs (AMD EPYC).", "Together these used 16 vCPU-minutes."]}}